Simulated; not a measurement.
{"formula": "Mg3MnRh4", "space_group": "Pmmm", "property": "magnetic moments under pressure", "method": {"name": "r²SCAN, from cells of slightly less and more volume with the shape and atoms relaxed, at 0 K", "program": "dft", "known_error": "In our tests of r²SCAN on three strongly magnetic metals, the net moment's fall with pressure was within 12% of the measured one in two of them, but three times too small in YFe₂, and in 29 crystals whose d ln m/d ln V was 1 or more, another meta-GGA found no magnetic order in half, and typically differed by a factor of two in the rest."}, "notes": ["The remaining notes are on the crystal's structure and ground state.", "r²SCAN can give a metal moments that are too large, or that the real one lacks, and can choose the wrong order."], "caution": "The crystal's structure or ground state is in some doubt; see the notes after the results.", "values": {"log_moment_slope_with_log_volume": 0.6, "hydrostatic_bulk_modulus_GPa": 138}, "structure": {"cell": {"a": 3.071, "b": 4.341, "c": 8.68}, "sites": [["Mg", "1a", 0, 0, 0], ["Mg", "2r", 0, 0.5, 0.2504], ["Mn", "1c", 0, 0, 0.5], ["Rh", "1f", 0.5, 0.5, 0], ["Rh", "1h", 0.5, 0.5, 0.5], ["Rh", "2s", 0.5, 0, 0.2585]], "relaxed_in": "r²SCAN", "starting_structure": "a calculated one from the Alexandria database"}, "ground_state": {"method": "r²SCAN", "program": "dft", "energy_above_hull_meV_per_atom": 2, "magnetic_order": "antiferromagnetic"}, "notes_on_the_results": {"notes": ["With 2% less and more volume (steps of 0.02 in ln V), and the shape and atoms relaxed, in the same magnetic order, the pressure changes by +2.89 and −2.63 GPa, which is a bulk modulus of 138 GPa. Each 1% of volume changes a by 0.35%, b by 0.32% and c by 0.33%.", "The integral of the spin density's size, which is 0.58 μB per atom, changes by −1.20% when squeezed and by +1.21% when stretched, so d ln m/d ln V is 0.60.", "The remaining notes are on the crystal's structure and ground state.", "A non-collinear magnetic order, of which none was calculated, is likely to be lower."]}, "run_times": {"this_property": ["r²SCAN relaxation in a fixed cell, 6 runs (32 atoms, 192 k-points, spin-polarised): from 75 s (1 step) to 2.5 min (4 steps) on 16 vCPUs (AMD EPYC), summing to 11 min."]}}